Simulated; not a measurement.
{"formula": "Eu2ZnP2", "space_group": "Cmc2_1", "property": "band gap", "method": {"name": "HSE06, without phonons or spin–orbit coupling", "program": "our DFT code", "known_error": "In our tests on three rock-salt chalcogenides of divalent europium, HSE06's gap was 1 to 1.5 eV narrower than the measured one, and we have no test on its other compounds."}, "notes": ["The least direct gap is taken within one spin.", "With divalent europium this gap depends on the code: VASP's is usually about 0.3 eV narrower than our DFT code's.", "HSE06 with spin–orbit coupling isn't set up here for magnets.", "Coordinates of k are in the reciprocal axes of the conventional cell.", "The remaining notes are on the crystal's structure and ground state.", "r²SCAN can make the volume of a compound of divalent Eu 5% too small.", "r²SCAN can choose the wrong magnetic order in a metal."], "caution": "The crystal's structure or ground state is in some doubt; see the notes after the results.", "structure": {"cell": {"a": 4.129, "b": 15.745, "c": 7.221}, "sites": [["Eu", "4a", 0, 0.0354, 0], ["Eu", "4a", 0, 0.2055, 0.3317], ["Zn", "4a", 0, 0.4042, 0.1459], ["P", "4a", 0, 0.1674, 0.7274], ["P", "4a", 0, 0.4384, 0.7977]], "relaxed_in": "r²SCAN", "starting_structure": "a measured one from the Crystallography Open Database"}, "values": {"band_gap_eV": 0.1, "gap_type": "indirect", "valence_top_at": "Γ", "conduction_bottom_at": "zone-boundary point k = (0, 1, 0)", "least_direct_gap_eV": 0.46, "least_direct_gap_at": "zone-boundary point k = (0, 1, 0)", "band_gap_with_spin_orbit_eV": null}, "ground_state": {"method": "r²SCAN", "program": "our DFT code", "energy_above_hull_meV_per_atom": 0, "band_gap_eV": 0.0, "magnetic_order": "ferromagnetic"}, "notes_on_the_results": {"notes": ["Both edges belong to the majority spin.", "The remaining notes are on the crystal's structure and ground state.", "r²SCAN puts europium's filled 4f states too high, which often closes a gap, and then makes its magnetic order unreliable. In that functional the crystal's electrons nearly fill whole bands, so the real one may well be a semiconductor."]}, "run_times": {"this_property": ["Our DFT code, HSE06 single point with band energies, 5 runs (10 atoms, 80 k-points, spin-polarised): from 5.9 min (bands at 4 k-points) to 10 min (bands at 10 k-points) on 16 vCPUs (AMD EPYC), summing to 41 min.", "Our DFT code, PBEsol+U single point, 2 runs (10 atoms, 10 k-points, spin-polarised): 10 to 11 s each on 4 vCPUs (AMD EPYC).", "Our DFT code, PBEsol+U search for the lowest filling of the orbitals (10 atoms, 10 k-points, spin-polarised, light settings): 38 s on 4 vCPUs (AMD EPYC).", "Together these used 11 vCPU-hours."]}}